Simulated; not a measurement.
{"formula": "PrSi2P6", "space_group": "Cmc2_1", "property": "refractive index and optical absorption", "method": {"name": "r²SCAN by independent particles, moved to HSE06's gap, without excitons, local fields, phonons or spin–orbit coupling", "program": "our DFT code", "known_error": "We have no test with 4f electrons held in the core, and in our tests on 54 other crystals with direct gaps over 1.2 eV, it missed the refractive index measured below the gap by 3% on average."}, "notes": ["Local fields, which are strong in a molecule or a molecular ion, would lower the index most along its bonds, and can halve the birefringence. The 4f electrons of Pr are held in the core, so every transition from or to them is missing, and the real crystal can absorb light below these onsets.", "The onsets share the error of HSE06's gap. In our tests on six semiconductors with 4f electrons in the core, HSE06's gap was narrower than the measured one, mostly an edge of absorption, by 0.35 eV on average and by up to 0.6.", "Coordinates of k are in the reciprocal axes of the conventional cell.", "The remaining notes are on the crystal's structure and ground state.", "Pr is calculated as trivalent, with its 4f electrons held in the core, so their moment and levels are left out. Its PAW file is pslibrary's, regenerated with an added f projector that was set by agreement with VASP."], "caution": "Some of these results are doubtful; see the notes after them.", "structure": {"cell": {"a": 10.157, "b": 28.215, "c": 10.416}, "sites": [["Pr", "4a", 0, 0.0405, 0], ["Pr", "4a", 0, 0.2334, 0.4614], ["Pr", "4a", 0, 0.3111, 0.9858], ["Pr", "4a", 0, 0.4196, 0.5759], ["Si", "8b", 0.1602, 0.0806, 0.3999], ["Si", "8b", 0.1706, 0.4335, 0.2188], ["Si", "8b", 0.1708, 0.1781, 0.191], ["Si", "8b", 0.1765, 0.1656, 0.8582], ["P", "4a", 0, 0.0425, 0.2986], ["P", "4a", 0, 0.0779, 0.7214], ["P", "4a", 0, 0.1562, 0.7235], ["P", "4a", 0, 0.227, 0.176], ["P", "4a", 0, 0.3202, 0.7065], ["P", "4a", 0, 0.3452, 0.372], ["P", "4a", 0, 0.425, 0.9393], ["P", "4a", 0, 0.4685, 0.1153], ["P", "8b", 0.1533, 0.0475, 0.599], ["P", "8b", 0.1542, 0.3541, 0.2255], ["P", "8b", 0.1597, 0.4574, 0.8248], ["P", "8b", 0.1629, 0.2685, 0.689], ["P", "8b", 0.1996, 0.4708, 0.4045], ["P", "8b", 0.2027, 0.1564, 0.3987], ["P", "8b", 0.2035, 0.1224, 0.039], ["P", "8b", 0.2056, 0.2427, 0.8856]], "relaxed_in": "r²SCAN", "starting_structure": "a calculated one from the Materials Project"}, "values": {"refractive_index_at_long_wavelengths": 3.3, "electronic_permittivity": 10.9, "refractive_index_at_589_nm": 3.92, "refractive_index_at_589_nm_by_polarisation": {"along a": 3.86, "along b": 4.09, "along c": 3.8}, "birefringence_at_long_wavelengths": 0.155, "birefringence_at_589_nm": 0.283, "abbe_number": null, "onset_of_direct_absorption_at_1_per_μm_eV": 1.78, "onset_above_band_gap_eV": 0.36, "onset_of_direct_absorption_at_10_per_μm_eV": 2.44, "direct_absorption_at_589_nm_per_μm": 2.8, "efficiency_of_an_ideal_solar_cell_0.5_μm_thick_by_direct_absorption_percent": 25.0}, "ground_state": {"method": "r²SCAN", "program": "our DFT code", "energy_above_hull_meV_per_atom": 0, "magnetic_order_without_4f_moments": "none"}, "notes_on_the_results": {"notes": ["Every transition is moved up by 0.37 eV, which makes the least direct gap 1.46 eV, as in HSE06. The band gap in HSE06 is 1.42 eV, and without phonons nothing is absorbed between the two.", "The transition across r²SCAN's least direct gap, at a point near k = (0, 0.67, 0), is weak: its Kane energy 2|p|²/m is 0.18 eV, as a mean over polarisations (0.00 along a, 0.27 along b and 0.27 along c). The first transition at that point whose mean Kane energy is 1 eV or more lies 1.29 eV higher.", "Direct absorption that is under 1 per μm, but can still matter in a thick piece, begins at the least direct gap of 1.46 eV.", "Some polarisation reaches 1 per μm at 1.50 eV, and at 1.94 eV all of them do, a spread of 0.44 eV. By axis, it is first reached at 1.94 eV along a, 1.50 eV along b and 1.90 eV along c. In between, the strongest absorption falls back to 1.5 per μm, at 1.72 eV.", "Up to 8 eV, the mean ε₂, smoothed by 0.1 eV, has a peak of 17 at 5.1 eV.", "Light of 589 nm lies above the direct gap, so the index there is the real part of a complex one, which we haven't tested and which can change fast with the wavelength. The mean index rises by 0.4127 from 656 to 486 nm, for an Abbe number of 7.1, which doesn't count, since the crystal absorbs at or near those wavelengths.", "Sunlight (AM1.5G) offers 32.0 mA/cm² above the band gap of 1.42 eV, of which a film 500 nm thick on a mirror, with no reflection at its front, absorbs 24.3. With only the radiative loss of a perfect absorber with that gap, a film's efficiency would be 25.0%.", "The remaining notes are on the crystal's structure and ground state.", "At its size, the gap in r²SCAN is typically 20 to 40% too narrow, by our tests, and can be under half the real one."]}, "run_times": {"this_property": ["Our DFT code, HSE06 single point with band energies (72 atoms, 6 k-points, bands at 5 k-points): 56 min on 32 vCPUs (AMD EPYC).", "Our DFT code, r²SCAN single point with independent-particle optics (72 atoms, 15 k-points, 518 bands, k·p interpolation between the k-points): 2.6 min on 16 vCPUs (AMD EPYC).", "Our DFT code, r²SCAN single point with independent-particle optics (72 atoms, 15 k-points, 1 k-point for the optics, 140 empty bands): 97 s on 16 vCPUs (AMD EPYC).", "Together these used 31 vCPU-hours."]}}